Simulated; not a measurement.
{"formula": "Nb3Au", "space_group": "Pm-3n", "property": "core-level shift in X-ray photoemission", "of": {"line": "Nb 3d", "reference": "niobium, in space group 229"}, "method": {"name": "r²SCAN without spin–orbit coupling, with a core electron lifted to the Fermi level on one atom in a supercell of 32 atoms, and the valence electrons relaxed (ΔSCF). Our own script subtracts the reference crystal's result", "program": "VASP 6.6.1", "known_error": "Our only tests on magnets were ten lines of Fe, Co, Ni, NiO, Co₃Sn₂S₂, CuBi₂O₄ and VN (to which r²SCAN gives moments), of which divalent Cu's lay 1.5 eV below the measured one, and the others from 0.7 below to 0.4 above, while in ionic oxides without moments most lines were about 1 eV too high."}, "notes": ["A positive shift is a higher binding energy than the reference's. The initial-state part is from the level's depth in the ground state, and the screening part is positive where the hole is screened less well than in the reference. Satellites, vibrations and surfaces are left out.", "The level's depth is from the crystal's own cell, and the screening part from two runs of the supercell with the same settings, with the hole and without. There the hole's atom is a species of its own, and the others may have softer PAW files.", "The reference was calculated at its measured structure."], "caution": "The crystal's structure or ground state is in some doubt; see the notes after the results.", "structure": {"cell": {"a": 5.218}, "sites": [["Nb", "6c", 0.25, 0, 0.5], ["Au", "2a", 0, 0, 0]], "relaxed_in": "r²SCAN", "starting_structure": "a measured one from the Crystallography Open Database"}, "values": {"binding_energy_from_the_fermi_level_eV": 202.87, "binding_energy_shift_eV": 0.57, "initial_state_part_eV": 0.68, "screening_part_eV": -0.12, "counted_from": "the Fermi level", "reference_counted_from": "the Fermi level"}, "ground_state": {"method": "r²SCAN", "program": "our DFT code", "energy_above_hull_meV_per_atom": 5, "magnetic_order": "ferromagnetic", "kind_of_order_is_decided_in_this_method": false}, "notes_on_the_results": {"notes": ["The spins were started in the crystal's ferromagnetic order. The reference, niobium, is calculated with no moments allowed, so any shift includes what the moments themselves do.", "The remaining notes are on the crystal's structure and ground state.", "The magnetic order is undecided, since the lowest states are too close to rank with confidence. DFT often gives a metal weak moments that the real one lacks, so this one's may not be real."]}, "run_times": {"this_property": ["VASP, r²SCAN ground state with its core levels, 2 runs: 19 s (1 atom, 23×23×23 k-mesh) and 2.5 min (8 atoms, 686 k-points, spin-polarised) on 16 vCPUs (AMD EPYC).", "VASP, r²SCAN ΔSCF core-level binding energy from a ground state and a core-hole run, 2 runs (4×4×4 k-mesh): 7.2 min (27 atoms) and 22 min (32 atoms, spin-polarised) on 16 vCPUs.", "Together these used 8.6 vCPU-hours.", "Its runs, timed or not, include those on its reference."]}}